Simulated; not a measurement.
{"formula": "CaScB12", "space_group": "P4/mmm", "property": "orbital make-up of the electronic states", "method": {"name": "r²SCAN, with Löwdin's projections of the states", "program": "our DFT code", "known_error": "In our tests on 61 crystals, our DFT code and VASP agreed within 0.05 eV on a centre and 1 point on a share nine times in ten, but another choice of orbitals often changes a share by 10 to 60% of itself, and typically moves a centre by 0.1 eV, or by 0.3 for an early metal's d and 0.7 for a metal's p."}, "notes": ["Our DFT code projects the states on free atoms' orbitals, made orthogonal by Löwdin's method, and our own script averages over energy, so counts and shares are approximate.", "A shell's centre is the mean energy of the middle 80% of its filled states, over all its element's atoms, and its marks are the means around their 10% and 90% points. Its count includes its share of the bonds, so a formally empty shell has one too.", "Energies are from the Fermi level, and states are counted down to −17 eV. A shell may have gaps between its marks, so its centre is a mean and needn't be a level. Weight in a distant band can pull a mark far out, and the centre too.", "Densities of states are of both spins, and are converged to about 5%, except beside narrow peaks and in dips. Those at the Fermi level are averaged over about 0.1 eV, so beside a steep edge they take in its tail.", "The rest of the states lies in shells that aren't named, such as most elements' outer s, or in no orbital, as between the atoms. Most metals' empty p shells aren't projected on, so their neighbours' counts and shares take in part of that weight.", "The empty d shell of Ca is projected on for the shares, and not for the counts.", "The d shells of Ca and Sc are wide enough to take in part of the neighbours' states, so their weight in the filled states and at the Fermi level can be too high."], "values": {"filled_shells": {"Sc 3d": {"electrons_per_atom": 1.5, "centre_eV": -2.82, "lower_mark_eV": -7.9, "upper_mark_eV": -0.2}, "B 2p": {"electrons_per_atom": 2.5, "centre_eV": -5.51, "lower_mark_eV": -11.7, "upper_mark_eV": -2.3}}, "states_at_the_fermi_level_per_eV_per_atom": 0.097, "mean_states_per_eV_per_atom_in_ranges_from_the_fermi_level": {"−1.5 to 0 eV": 0.076, "−0.3 to 0 eV": 0.087, "0 to 0.3 eV": 0.11, "0 to 1.5 eV": 0.39}, "shares_at_the_fermi_level_percent": {"Sc 3d": 63, "B 2p": 30, "Ca 3d": 4, "the rest": 3}, "states_at_the_fermi_level_per_eV_per_atom_of_its_element": {"Ca 3d": 0.057, "Sc 3d": 0.86, "B 2p": 0.034}}, "structure": {"cell": {"a": 4.093, "c": 8.193}, "sites": [["Ca", "1a", 0, 0, 0], ["Sc", "1b", 0, 0, 0.5], ["B", "2h", 0.5, 0.5, 0.1015], ["B", "2h", 0.5, 0.5, 0.4013], ["B", "8t", 0.2, 0.5, 0.2527]], "relaxed_in": "r²SCAN", "starting_structure": "a calculated one from the Alexandria database"}, "ground_state": {"method": "r²SCAN", "program": "our DFT code", "energy_above_hull_meV_per_atom": 70, "magnetic_order": "none"}, "notes_on_the_results": {"notes": ["Within 1.5 eV of the Fermi level the density of states, per eV and atom and averaged over about 0.1 eV, is highest (1.16) at +1.35 eV. Within 1.5 eV of the Fermi level it is lowest (0.045) at −1.00 eV."]}, "run_times": {"this_property": ["Our DFT code, r²SCAN single point with density of states, 2 runs (14 atoms, 405 k-points, 2,048-point k-mesh for the density of states): 10 to 12 s each on 16 vCPUs (AMD EPYC).", "Of these, the runs added for the analysis of the shells (methods run: r²SCAN) used 2.7 vCPU-minutes.", "Of these, the runs added for the analysis of the Fermi level (methods run: r²SCAN) used 3.2 vCPU-minutes.", "A calculation may also rest on runs that weren't added for it."]}}